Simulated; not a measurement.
{"formula": "Bi2SbS4Cl", "space_group": "C2/m", "property": "refractive index and optical absorption", "method": {"name": "r²SCAN+rVV10 by independent particles, moved to HSE06's gap, without excitons, local fields, phonons or spin–orbit coupling", "program": "dft", "known_error": "In our tests on 54 crystals with direct gaps over 1.2 eV, it missed the refractive index measured below the gap by 3% on average, while Abbe numbers were about a quarter too high, and absorption near the edge was often only half the measured."}, "notes": ["If p, d or f levels of Bi and Sb form a band edge, spin–orbit coupling mixes them, which can shrink the spread between polarisations.", "The onsets share the error of HSE06's gap. In our tests on 56 compounds of Tl, Pb or Bi, HSE06 without spin–orbit coupling missed the measured gap by 0.5 eV on average, and was usually too wide.", "Coordinates of k are in the reciprocal axes of the conventional cell.", "The remaining notes are on the crystal's structure and ground state.", "Without spin–orbit coupling, the gap in r²SCAN+rVV10 of a compound of Pb, Bi or Po can be far wider than the real one, as it is in PbTe and Bi₂Te₃.", "With spin–orbit coupling a gap in r²SCAN+rVV10 is usually too narrow, so it needn't be nearer the real one than the gap without."], "caution": "Some of these results are doubtful; see the notes after them.", "values": {"refractive_index_at_long_wavelengths": 3.75, "electronic_permittivity": 14.1, "refractive_index_at_589_nm": 4.02, "refractive_index_at_589_nm_by_polarisation": {"along b": 3.85, "nearly perpendicular to the ab plane": 3.77, "at 3° from a": 4.47}, "birefringence_at_long_wavelengths": 0.279, "birefringence_at_589_nm": 0.703, "abbe_number": null, "onset_of_direct_absorption_at_1_per_μm_eV": 1.15, "onset_above_band_gap_eV": 0.65, "onset_of_direct_absorption_at_10_per_μm_eV": 1.52, "direct_absorption_at_589_nm_per_μm": 23, "efficiency_of_an_ideal_solar_cell_0.5_μm_thick_by_direct_absorption_percent": 9.3}, "structure": {"cell": {"a": 12.554, "b": 3.962, "c": 8.363, "beta": 113.52}, "sites": [["Bi", "4i", 0.2021, 0, 0.7146], ["Sb", "2a", 0, 0, 0], ["S", "4i", 0.1659, 0, 0.3295], ["S", "4i", 0.368, 0, 0.0557], ["Cl", "2d", 0, 0.5, 0.5]], "relaxed_in": "r²SCAN+rVV10", "starting_structure": "a calculated one, made by putting other elements into a structure from the Materials Project or the Crystallography Open Database and relaxing it with the learned potential PET-OMat"}, "ground_state": {"method": "r²SCAN+rVV10", "program": "dft", "energy_above_hull_meV_per_atom": 24, "magnetic_order": "none"}, "notes_on_the_results": {"notes": ["Every transition is moved up by 0.30 eV, which makes the least direct gap 1.01 eV, as in HSE06. The band gap in HSE06 is 0.50 eV, and without phonons nothing is absorbed between the two.", "The transition across r²SCAN+rVV10's least direct gap, at the zone-boundary point k = (1, 0, −0.5), is allowed: its Kane energy 2|p|²/m is 1.40 eV, as a mean over polarisations.", "Some polarisation reaches 1 per μm at 1.04 eV, and at 1.31 eV all of them do, a spread of 0.28 eV. The first polarisation lies nearly perpendicular to the bc plane and the last along b, 90° apart.", "Up to 8 eV, the mean ε₂, smoothed by 0.1 eV, has peaks of 10 at 2.4 eV and 20 at 3.7 eV.", "Light of 589 nm lies above the direct gap, so the index there is the real part of a complex one, which we haven't tested and which can change fast with the wavelength. The mean index doesn't rise from 656 nm to 486, where it is 4.16 and 3.71, so it has no Abbe number.", "Sunlight (AM1.5G) offers 66.7 mA/cm² above the band gap of 0.50 eV, of which a film 500 nm thick on a mirror, with no reflection at its front, absorbs 43.6 by direct transitions. With only the radiative loss of a perfect absorber with that gap, a film's efficiency would be 9.3%. With so indirect a gap a real film also absorbs with a phonon's help, as silicon does, and could be far more efficient.", "Spin–orbit coupling, which is left out, narrows the least direct gap by 0.37 eV, and may move the onsets by as much. A solar cell's efficiency could be far from this one.", "Spin–orbit coupling may invert these bands, which would make this spectrum's edge false."]}, "run_times": {"this_property": ["HSE06 single point with band energies, 2 runs (8 atoms, 108 k-points): 20 s (bands at 1 k-point) and 28 s (bands at 7 k-points) on 16 vCPUs (Intel Xeon).", "r²SCAN+rVV10 single point with independent-particle optics (8 atoms, 200 k-points, 100-point k-mesh for the optics, 74 bands, k·p interpolation between the k-points): 46 s on 4 vCPUs (Intel Xeon).", "r²SCAN+rVV10 single point with independent-particle optics (8 atoms, 200 k-points, 1 k-point for the optics, 13 empty bands): 32 s on 4 vCPUs (Intel Xeon).", "Together these used 18 vCPU-minutes."]}}